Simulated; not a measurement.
{"formula": "Li2VOF4", "space_group": "Cc", "property": "relaxed structure and formation energy", "method": {"name": "r²SCAN+U (U = 1 eV on V)", "program": "dft", "known_error": "On oxides and halides with a U in our tests, it missed measured formation enthalpies by 0.03 eV per atom and volumes by 1% on average. Its competing phases and elements may have used any of our builds. Put on one zero, their energies agreed within 0.13 meV per atom in nine of ten, but about one magnetic run in fifty ended in another state."}, "notes": ["A learned potential took the relaxation's first steps, and DFT finished it. No distortion of lower symmetry was looked for, except any that an order of spins or orbitals brings, so the crystal may be unstable against one.", "The hull is built from a list of measured and predicted phases of these elements, in the same method. Most of those were relaxed by a learned potential and then loosely by DFT, which in a few left the potential's cell as it was.", "The energies of the metals with a U, and of O₂, F₂ and Cl₂, each have a shift that is fitted to measured formation enthalpies.", "In our tests on fluorides of Cr and Co, the method favoured the metal's higher valence by about 0.2 eV per metal atom, which bears on the energy above the hull.", "A label such as Li1 counts that element's sites, in the structure's order.", "The formation energy is relative to bcc Li, V's fitted energy, O₂'s fitted energy and F₂'s fitted energy.", "In our tests on five chlorides and bromides, the gap in r²SCAN with a U was up to 1.5 eV too narrow. We have tested no fluoride, whose gap may be several eV too narrow.", "r²SCAN+U can choose the wrong magnetic order, or give one to a crystal that really has none.", "A U can give moments to a compound with one d electron that really has none, as it does the metal SrVO₃, and VO₂, whose ions really pair."], "caution": "Some of these results are doubtful; see the notes after them.", "values": {"formation_energy_eV_per_atom": -3.02, "energy_above_hull_meV_per_atom": 19, "band_gap_eV": 1.71, "gap_is_direct": false, "least_direct_gap_eV": 1.74, "density_g_per_cm3": 2.95, "volume_Å3_per_atom": 11.04, "magnetic_order": "ferromagnetic", "kind_of_order_is_decided_in_this_method": false, "net_moment_μB_per_formula_unit": 1.0, "dimensions_of_bonding": 3, "is_polar": true, "nearest_neighbours_Å": {"V–O": 1.65, "Li–F": 1.87, "V–F": 1.88}, "neighbours": {"Li1": "5 F at 1.87 to 2.12 Å and 1 O at 2.43 Å", "Li2": "5 F at 1.89 to 2.26 Å and 1 O at 2.36 Å", "V": "2 O at 1.65 and 2.07 Å and 4 F (2 at 1.88, 1 at 1.96 and 1 at 1.99 Å) [VO₂F₄ octahedron, uneven bonds, angles 79 to 103°]", "O": "2 V at 1.65 and 2.07 Å (166° apart) and 2 Li at 2.36 and 2.43 Å", "F1": "1 V at 1.99 Å and 3 Li (1 at 2.01 and 2 at 2.04 Å)", "F2": "2 Li at 1.87 and 1.90 Å and 1 V at 1.88 Å", "F3": "1 V at 1.88 Å and 2 Li at 1.89 and 2.12 Å", "F4": "3 Li (1 at 1.94, 1 at 1.95 and 1 at 2.26 Å) and 1 V at 1.96 Å"}, "shortest_distances_of_other_pairs_Å": {"Li–V": 2.96, "Li–Li": 3.03, "V–V": 3.69}, "lowest_mixture_of_other_formulas": [{"formula": "LiVOF3", "space_group": "Pc", "share_of_atoms": 0.75, "formation_energy_eV_per_atom": -2.991, "structure_is_from": "Alexandria"}, {"formula": "LiF", "space_group": "Fm-3m", "share_of_atoms": 0.25, "formation_energy_eV_per_atom": -3.182, "structure_is_from": "the Materials Project"}], "energy_above_that_mixture_meV_per_atom": 19}, "structure": {"cell": {"a": 3.693, "b": 9.663, "c": 9.901, "beta": 90.64}, "sites": [["Li", "4a", 0, 0.1388, 0], ["Li", "4a", 0.0031, 0.1886, 0.6751], ["V", "4a", 0.0595, 0.1349, 0.3679], ["O", "4a", 0.002, 0.3447, 0.8584], ["F", "4a", -0.0015, 0.2255, 0.188], ["F", "4a", 0.0099, 0.0508, 0.5383], ["F", "4a", 0.4906, 0.4534, 0.3056], ["F", "4a", 0.4987, 0.1965, 0.9759]], "relaxed_in": "r²SCAN+U (U = 1 eV on V)", "before_relaxation": {"source": "a calculated one from the Materials Project", "space_group": "Cc", "cell": {"a": 3.694, "b": 9.995, "c": 10.224, "beta": 90.35}, "sites": [["Li", "4a", 0, 0.1355, 0], ["Li", "4a", 0.0037, 0.1826, 0.6713], ["V", "4a", 0.044, 0.1383, 0.3604], ["O", "4a", 0.0045, 0.3414, 0.8513], ["F", "4a", 0.0007, 0.2276, 0.1821], ["F", "4a", 0.0065, 0.0541, 0.5289], ["F", "4a", 0.4931, 0.4608, 0.2957], ["F", "4a", 0.4993, 0.1951, 0.9676]]}}, "notes_on_the_results": {"notes": ["Through its 1 O and 5 F, each Li shares edges with 3 Li and 3 V, and corners with 3 Li (Li–F–Li 131 to 146°) and 1 V. Through its 2 O and 4 F, V shares edges with 6 Li, and corners with 2 Li and 2 V (V–O–V 166°).", "Another structure of this formula, one from the Materials Project in space group Cc too but with its atoms arranged differently, lies 12 meV per atom below the crystal. That structure has a formation energy of −3.032 eV per atom and 10.3 Å³ per atom, and is listed with 16 atoms in its primitive cell. On its own mesh of k-points, that structure's gap is 1.9 eV in r²SCAN+U (a full calculation may find another magnetic order, and a gap that differs by about 1 eV).", "The magnetic order is undecided, since the lowest states are too close to rank with confidence.", "Occupations of the d shells' natural orbitals, out of 1 for each spin, with U = 1 eV on V: V, majority 0.99, 0.34, 0.27, 0.26, 0.21 and minority 0.30, 0.22, 0.21, 0.20, 0.09.", "The electrons with a U may settle in several states, and this is the lowest that a search found in this cell.", "The band gap is indirect, from the zone-boundary point k = (0.5, 0.5, 0) to the zone-boundary point k = (0, 1, 0). Both edges of the gap belong to the majority spin. The least direct gap within one spin lies at the zone-boundary point k = (0, 1, 0). Here k is in the reciprocal axes of the conventional cell."]}, "run_times": {"relaxation_and_ground_state": ["The learned potential PET-OMat, first guess at the structure, which DFT may not use (16 atoms): 6 s on 4 vCPUs (AMD EPYC).", "r²SCAN+U single point, 8 runs (16 atoms): from 13 s (48 k-points, light settings) to 39 s (75 k-points, spin-polarised) on 4 vCPUs (Intel Xeon), summing to 3.0 min.", "r²SCAN+U single point, 15 runs (spin-polarised): from 10 s (16 atoms, 108 k-points, light settings) to 1.9 min (64 atoms, 60 k-points) on 16 vCPUs (Intel Xeon), summing to 7.2 min.", "r²SCAN+U search for the lowest filling of the orbitals, 2 runs (16 atoms, spin-polarised, light settings): 22 s (20 k-points) and 25 s (12 k-points) on 4 vCPUs (Intel Xeon).", "r²SCAN+U relaxation (16 atoms, 75 k-points, spin-polarised, 8 steps): 26 s on 16 vCPUs (Intel Xeon).", "r²SCAN+U single point with band energies, 2 runs (16 atoms, 240 k-points, spin-polarised): 30 s (bands at 36 k-points) and 42 s (bands at 118 k-points) on 16 vCPUs (Intel Xeon).", "Together these used 2.6 vCPU-hours."]}}